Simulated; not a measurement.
{"formula": "CaSc2Se4", "space_group": "P2/m", "property": "effective masses", "method": {"name": "r²SCAN+rVV10 without spin–orbit coupling or phonons, as the bare bands' conductivity masses, averaged over each edge's carriers at 300 K", "program": "The DFT code and BoltzTraP2 26.3.1", "known_error": "In our tests against HSE06 with spin–orbit coupling, r²SCAN's mean masses were 8% off for the electrons of 12 semiconductors and 13% off for the holes of nine, which were mostly too light."}, "notes": ["A carrier's mass is the harmonic mean over directions.", "The distance to the next band is the least at one k-point, among the states within 0.1 eV of the edge."], "caution": "The crystal's structure or ground state is in some doubt; see the notes after the results.", "structure": {"cell": {"a": 6.645, "b": 3.921, "c": 7.064, "beta": 107.6}, "sites": [["Ca", "1a", 0, 0, 0], ["Sc", "1f", 0, 0.5, 0.5], ["Sc", "1g", 0.5, 0, 0.5], ["Se", "2m", 0.242, 0, 0.7231], ["Se", "2n", 0.2637, 0.5, 0.2692]], "relaxed_in": "r²SCAN+rVV10", "starting_structure": "a calculated one, made by putting other elements into a structure from the Materials Project or the Crystallography Open Database and relaxing it with the learned potential PET-OMat"}, "values": {"electron_mass_mₑ": 0.52, "electron_masses_by_direction_mₑ": {"along b": 0.33, "along [101]": 0.4, "at 2° from [10−1]": 4.0}, "electron_density_of_states_mass_mₑ": 0.79, "effective_density_of_conduction_states_at_300_K_per_cm3": 1.7e+19, "conduction_bottom_at": "Γ", "distance_to_the_next_conduction_band_eV": 0.95, "hole_mass_mₑ": 0.51, "hole_masses_by_direction_mₑ": {"at 2° from a": 0.27, "along b": 0.64, "at 2° from the normal to the ab plane": 1.7}, "hole_density_of_states_mass_mₑ": 0.62, "effective_density_of_valence_states_at_300_K_per_cm3": 1.2e+19, "valence_top_at": "Γ", "distance_to_the_next_valence_band_eV": 0.03}, "ground_state": {"method": "r²SCAN+rVV10", "program": "dft", "energy_above_hull_meV_per_atom": 13, "magnetic_order": "none"}, "notes_on_the_results": {"notes": ["The remaining notes are on the crystal's structure and ground state.", "Another structure of this formula, one built by analogy with a form of CaSc₂S₄, in space group Pnma, lies 6 meV per atom below the crystal.", "At its size, the gap in r²SCAN+rVV10 is typically 20 to 40% too narrow, by our tests, and can be under half the real one."]}, "run_times": {"this_property": ["r²SCAN+rVV10 single point with band energies (7 atoms, 54 k-points, bands at 91 k-points): 19 s on 4 vCPUs (AMD EPYC).", "r²SCAN+rVV10 single point with band energies, 4 runs (7 atoms, 54 k-points): from 8 s to 11 s (both of those: bands at 320 k-points) on 16 vCPUs (AMD EPYC), summing to 38 s.", "BoltzTraP2, band interpolation and Boltzmann transport (7 atoms, 5 bands, 598 irreducible k-points): 9 s on 4 vCPUs (AMD EPYC).", "Together these used 12 vCPU-minutes."]}}